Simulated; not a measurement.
{"formula": "(O2)BiF6", "space_group": "P-1", "property": "dielectric response", "method": {"name": "r²SCAN+rVV10 finite displacements for the vibrations and the Born charges, by forces and Berry phases, and HSE06 perturbation theory for the electronic permittivity, at 0 K, in its magnetic order", "program": "dft", "known_error": "In our tests of this method on magnetic insulators in which HSE06 gave a value, most of them with a U, the electronic permittivity was typically 5% from the measured one (12 crystals, whose mean errors reached 10%), and the static one typically 7% (15, many measured at room temperature, whose mean errors reached 21%), but no tested crystal was molecular or hydrogen-bonded."}, "notes": ["Perturbation theory here doesn't take r²SCAN with spin, so the electronic permittivity is HSE06's, on the same structure.", "Any group that turns in the real crystal, and would add to the static permittivity, is held here in one orientation.", "The indices and the reflectance, at normal incidence, hold well below the gap and above the vibrations, and the polarisability is by Clausius and Mossotti's relation. A single permittivity is a mean over directions, and the single index and the reflectance follow from the mean electronic permittivity. The principal indices are listed lowest first, and the birefringence is their spread.", "Tensors have x along a and y in the plane of a and b, and a Born tensor is that of the atom at its site's listed position, with a row for each direction of the field. An element's sites are numbered in the structure's order.", "The listed frequencies are harmonic, at Γ and transverse, with each degenerate set given once. Stability away from Γ wasn't calculated.", "The values leave out spin–orbit coupling.", "The remaining notes are on the crystal's structure and ground state.", "r²SCAN+rVV10 can choose the wrong magnetic order, or give one to a crystal that really has none."], "caution": "Some of these results are doubtful; see the notes after them.", "values": {"static_permittivity": 7.52, "electronic_permittivity": 2.72, "ionic_permittivity": 4.8, "refractive_index": 1.65, "principal_refractive_indices": [1.515, 1.601, 1.816], "birefringence": 0.301, "reflectance_below_the_gap": 0.06, "electronic_polarisability_Å3_per_formula_unit": 10.5, "static_permittivity_tensor": [[6.64, 0.57, -1.81], [0.57, 7.22, -2.17], [-1.81, -2.17, 8.68]], "electronic_permittivity_tensor": [[2.77, 0.18, -0.28], [0.18, 2.52, -0.36], [-0.28, -0.36, 2.87]], "born_charges_e": [{"site": "Bi", "mean": 4.36, "tensor": [[4.01, 0.58, -0.83], [-0.04, 4.26, -0.48], [0.04, -0.48, 4.81]]}, {"site": "O1", "mean": 0.8, "tensor": [[0.57, 0.37, -0.22], [0.53, 0.77, -0.31], [0.27, -0.53, 1.04]]}, {"site": "O2", "mean": 0.78, "tensor": [[0.9, -0.11, -0.21], [-0.14, 0.67, -0.23], [-0.89, -0.04, 0.79]]}, {"site": "F1", "mean": -0.96, "tensor": [[-0.81, 0.11, 0.17], [0.02, -0.84, 0.17], [0.5, 0.07, -1.24]]}, {"site": "F2", "mean": -1.0, "tensor": [[-0.68, 0.01, -0.03], [0.08, -0.7, 0.19], [-0.25, 0.04, -1.61]]}, {"site": "F3", "mean": -1.09, "tensor": [[-1.2, -0.93, 0.38], [-0.44, -1.31, 0.29], [0.26, 0.37, -0.77]]}, {"site": "F4", "mean": -0.93, "tensor": [[-0.77, -0.35, 0.11], [-0.29, -1.23, 0.13], [0.08, 0.25, -0.79]]}, {"site": "F5", "mean": -1.02, "tensor": [[-1.17, 0.43, 0.2], [0.38, -1.03, 0.11], [-0.07, 0.19, -0.87]]}, {"site": "F6", "mean": -0.94, "tensor": [[-0.86, -0.1, 0.43], [-0.09, -0.59, 0.13], [0.05, 0.13, -1.36]]}], "infrared_active_frequencies_cm-1": [76, 83, 98, 108, 115, 134, 138, 150, 170, 174, 190, 196, 211, 216, 238, 271, 324, 450, 498, 515, 546, 572, 573, 1819], "permittivity_that_each_adds": [0.41, 0.17, 0.08, 0.4, 0.35, 0.26, 0.28, 0.04, 0.76, 0.55, 0.24, 0.08, 0.23, 0.16, 0.09, 0.28, 0.01, 0.01, 0.05, 0.17, 0.07, 0.05, 0.06, 0.0], "other_optical_frequencies_cm-1": [35, 54, 59, 73, 82, 114, 118, 126, 133, 144, 160, 165, 176, 209, 223, 235, 242, 248, 258, 323, 444, 474, 528, 544, 567, 574, 1820], "highest_polar_longitudinal_frequency_cm-1": 1822}, "structure": {"cell": {"a": 5.064, "b": 6.444, "c": 7.522, "alpha": 88.91, "beta": 95.77, "gamma": 83.37}, "sites": [["Bi", "2i", 0.3233, 0.277, 0.1983], ["O", "2i", 0.0395, 0.2036, 0.6019], ["O", "2i", 0.2576, 0.174, 0.658], ["F", "2i", 0.0099, 0.3883, 0.3317], ["F", "2i", 0.1109, 0.2958, 0.9616], ["F", "2i", 0.214, -0.007, 0.25], ["F", "2i", 0.4352, 0.5597, 0.1746], ["F", "2i", 0.3419, 0.8746, 0.8786], ["F", "2i", 0.4834, 0.7493, 0.5484]], "relaxed_in": "r²SCAN+rVV10", "starting_structure": "a calculated one from the Alexandria database"}, "ground_state": {"method": "r²SCAN+rVV10", "program": "dft", "energy_above_hull_meV_per_atom": 0, "magnetic_order": "antiferromagnetic", "kind_of_order_is_decided_in_this_method": false}, "notes_on_the_results": {"notes": ["Of the 4.80 that the ions add to the mean permittivity, 0.76 comes from the vibration at 170 cm⁻¹ (kinetic energy 81% F and 12% O), 0.55 from that at 174 cm⁻¹ (89% F) and 0.41 from that at 76 cm⁻¹ (72% F and 28% O). The polar vibrations' mean frequency, weighted by what each adds and taken over inverse squares, is 135 cm⁻¹.", "The lowest optical vibration's kinetic energy is 61% Bi and 32% F, and the highest one's 100% O.", "Where the gap without exact exchange is narrow or closed, as it is here, HSE06's electronic permittivity can be far off.", "The structure's symmetry forbids piezoelectricity.", "For comparison, the crystal was relaxed again and calculated wholly in PBEsol, without dispersion forces. Its volume there is 33.3% larger. Its gap on the k-mesh is then 0.77 eV. That gives a mean electronic permittivity of 2.70 and a static one of 6.97, with the lowest vibration at 17 cm⁻¹. That relaxation, and any run in PBEsol with phonons or Berry phases, count in this record's times, but not in its values.", "The remaining notes are on the crystal's structure and ground state.", "The crystal's relaxation moved far from the starting structure.", "Started from a learned potential's guess instead, DFT relaxes the crystal into another form, with space group P-1 and 14.21 Å³ per atom, which is 4 meV per atom lower.", "Where a spin is spread over several atoms, as here, the gap in r²SCAN+rVV10 was typically about half of HSE06's in our tests."]}, "run_times": {"this_property": ["r²SCAN+rVV10 finite-difference Γ-point phonons with their ground state (18 atoms, 96 k-points, spin-polarised): 25 min on 16 vCPUs (Intel Xeon).", "r²SCAN+rVV10 single point with Berry-phase polarisation, 55 runs (18 atoms, 240 k-points, spin-polarised): 23 to 80 s each on 16 vCPUs, summing to 40 min.", "HSE06 single point (18 atoms, 40 k-points, spin-polarised): 63 s on 16 vCPUs (Intel Xeon).", "HSE06 DFPT permittivity and Born charges with their ground state (18 atoms, 40 k-points, further k-points of its own for the field's response, spin-polarised): 7.8 min on 32 vCPUs (Intel Xeon).", "PBEsol single point (18 atoms, 40 k-points, spin-polarised): 17 s on 4 vCPUs (Intel Xeon).", "PBEsol relaxation, 3 runs (18 atoms, spin-polarised): from 25 s (64 k-points, 2 steps) to 2.8 min (80 k-points, 25 steps) on 16 vCPUs (Intel Xeon), summing to 3.9 min.", "PBEsol single point with band energies, 2 runs (18 atoms, 128 k-points, spin-polarised): 33 s (bands at 47 k-points) and 71 s (bands at 245 k-points) on 16 vCPUs (Intel Xeon).", "PBEsol DFPT Γ-point phonons, permittivity and Born charges with their ground state (18 atoms, 128 k-points, further k-points of its own for the field's response, spin-polarised): 11 min on 16 vCPUs (Intel Xeon).", "Together these used 26 vCPU-hours."]}}